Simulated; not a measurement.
{"formula": "Nb5B2As", "space_group": "I4/mcm", "property": "optical response and colour of a metal", "method": {"name": "r²SCAN", "program": "dft", "known_error": "In our tests on 21 metals, its reflectance near 633 nm missed the measured one by 4 percentage points in the median, but by 19 to 28 in copper, TiN and AuAl₂, and in an earlier test by 38 in VN."}, "notes": ["The spectrum is that of independent particles, without local fields or spin–orbit coupling. The free electrons' damping isn't calculated, but taken as 0.1 eV. The transitions between bands are smeared by 0.1 eV, and their lifetimes, which would smooth peaks and dips, are left out.", "A reflectance is a flat surface's at normal incidence, and the colour is that of its mirror reflection in daylight. They and ε are means over polarisations. The film is free-standing and has that mean ε, and the sunlight is AM1.5G. The sphere is far smaller than the wavelength, and a value for a range is a mean over photon energy.", "The lowest plasmon is taken as the first energy at which ε₁ rises through zero with an ε₂ under 2, or under 5 if that zero is sharp. The strongest peak of energy loss can lie far higher. Over 8 eV ε₁ often grazes zero, so the plasmon can be many eV wide, and another zero could have counted. Its energy hasn't been tested against measurement."], "values": {"unscreened_plasma_energy_of_free_electrons_eV": 3.21, "polarisation_of_plasmon_and_onset": "none, as they are those of the mean ε", "lowest_plasmon_eV": 21.73, "interband_onset_eV": null, "reflectance_percent": {"450 nm": 49, "550 nm": 51, "633 nm": 53, "650 nm": 54}, "permittivity_at_633_nm": {"ε1": 3.4, "ε2": 22}, "interband_ε2": {"0.5 eV": 68, "0.75 eV": 50, "1 eV": 40, "1.25 eV": 30, "1.5 eV": 27, "2 eV": 22, "3 eV": 16, "5 eV": 13}, "colour_CIELAB": {"L*": 77, "a*": 0, "b*": 3, "C*": 3}, "sunlight_absorbed_by_an_opaque_piece_percent": 44, "daylight_through_a_10_nm_film_percent": 21, "width_of_hyperbolic_range_eV": 0.0, "absorption_of_a_small_sphere_in_water_um2_per_um3": {"400 to 700 nm": 12, "700 to 1350 nm": 4.6}, "mean_interband_ε2_from_800_to_2500_nm": 41}, "structure": {"cell": {"a": 6.266, "c": 11.655}, "sites": [["Nb", "4c", 0, 0, 0], ["Nb", "16l", 0.1668, 0.6668, 0.1375], ["B", "8h", 0.3851, 0.8851, 0], ["As", "4a", 0, 0, 0.25]], "relaxed_in": "r²SCAN", "starting_structure": "a calculated one from the Alexandria database"}, "ground_state": {"method": "r²SCAN", "program": "dft", "energy_above_hull_meV_per_atom": 0, "magnetic_order": "none"}, "notes_on_the_results": {"notes": ["The mean ε₁ first rises through zero at 0.84 eV, but with an ε₂ of 47 that is too damped to count as a plasmon. The lowest zero that is sharp, or has little loss, is the plasmon at 21.73 eV.", "The mean ε₂ of the transitions between bands is already over 1 at 0.3 eV, the lowest energy that is looked at, so no onset is given. A clear window, in which it stays under 1 just above the plasmon, is looked for only where the plasmon lies under 5 eV.", "The absorption of a small sphere of it in water has no strong, clear peak between 0.5 and 5 eV, but rises to 37 μm² per μm³ by 5 eV. The sphere's plasmon needs ε₁ near −3.5 and a small ε₂.", "From 0.93 eV to 1.39 eV, ε₁ is negative for one polarisation and positive for another, and that is the widest of several such stretches. But to count as hyperbolic it has to be larger in size than ε₂ in both, and no such range is 0.05 eV wide. Within that stretch it comes nearest at 1.20 eV, where ε is 4.2 + 31i across c and −4.7 + 34i along c."]}, "run_times": {"this_property": ["r²SCAN single point with independent-particle optics (16 atoms, 245 k-points, 209 bands, k·p interpolation between the k-points): 2.4 min on 4 vCPUs (AMD EPYC)."]}}